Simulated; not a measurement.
{"formula": "ZrTaNi", "space_group": "Fmmm", "property": "relaxed structure and formation energy", "method": {"name": "r²SCAN", "program": "dft", "known_error": "On alloys and other crystals with few anions or none in our tests, it missed measured formation enthalpies by 0.05 eV per atom and volumes by 1.5% on average. Its competing phases and elements may have used any of our builds. Put on one zero, their energies agreed within 0.13 meV per atom in nine of ten, but about one magnetic run in fifty ended in another state."}, "notes": ["A learned potential took the relaxation's first steps, and DFT finished it. No distortion of lower symmetry was looked for, except any that an order of spins or orbitals brings, so the crystal may be unstable against one.", "The values with spin–orbit coupling rest on a further run, with no atom moved. All the others leave it out.", "The hull is built from a list of measured and predicted phases of these elements, in the same method. Most of those were relaxed by a learned potential and then loosely by DFT, which in a few left the potential's cell as it was.", "In our tests the cohesive energies of 22 transition metals missed by 0.4 eV per atom on average, and a compound carries its elements' errors in proportion.", "The states at the Fermi level are averaged over about 0.1 eV.", "The formation energy is relative to ω-Zr (lower in r²SCAN than its usual form), bcc Ta and ferromagnetic fcc Ni.", "Our list of phases has no other structure of this formula, so none was compared."], "structure": {"cell": {"a": 5.002, "b": 8.841, "c": 9.033}, "sites": [["Zr", "8h", 0, 0.1597, 0], ["Ta", "8i", 0, 0, 0.3391], ["Ni", "8f", 0.25, 0.25, 0.25]], "relaxed_in": "r²SCAN", "before_relaxation": {"source": "a calculated one from the Alexandria database", "space_group": "Fmmm", "cell": {"a": 5.012, "b": 8.936, "c": 9.087}, "sites": [["Zr", "8h", 0, 0.1589, 0], ["Ta", "8i", 0, 0, 0.3395], ["Ni", "8f", 0.25, 0.25, 0.25]]}}, "values": {"formation_energy_eV_per_atom": -0.256, "energy_above_hull_meV_per_atom": 51, "cohesive_energy_eV_per_atom": 6.36, "band_gap_eV": 0.0, "states_at_fermi_level_per_eV_per_atom": 0.77, "unenhanced_sommerfeld_coefficient_mJ_per_K2_per_mol_of_atoms": 1.81, "density_g_per_cm3": 11.0, "volume_Å3_per_atom": 16.65, "magnetic_order": "none", "formation_energy_with_spin_orbit_eV_per_atom": -0.261, "band_gap_with_spin_orbit_eV": 0.0, "states_at_fermi_level_with_spin_orbit_per_eV_per_atom": 0.77, "dimensions_of_bonding": 3, "is_polar": false, "nearest_neighbours_Å": {"Ni–Ni": 2.5, "Ta–Ni": 2.66, "Zr–Ni": 2.7}, "neighbours": {"Zr": "4 Ni at 2.70 Å, 3 Zr (1 at 2.82 and 2 at 2.97 Å) and 8 Ta (4 at 3.22, 2 at 3.34 and 2 at 3.37 Å)", "Ta": "4 Ni at 2.66 Å, 3 Ta (1 at 2.91 and 2 at 2.97 Å) and 8 Zr (4 at 3.22, 2 at 3.34 and 2 at 3.37 Å)", "Ni": "2 Ni at 2.50 Å, 4 Ta at 2.66 Å and 4 Zr at 2.70 Å"}, "lowest_mixture_of_other_formulas": [{"formula": "ZrNi", "space_group": "Cmcm", "share_of_atoms": 0.667, "formation_energy_eV_per_atom": -0.456, "structure_is_from": "the Materials Project"}, {"formula": "Ta", "space_group": "P-42_1m", "share_of_atoms": 0.333, "formation_energy_eV_per_atom": -0.01, "lies_below_the_elements_reference": true, "structure_is_from": "the Materials Project"}], "energy_above_that_mixture_meV_per_atom": 51}, "notes_on_the_results": {"notes": ["No lower state came from starting with parallel or opposed spins."]}, "run_times": {"relaxation_and_ground_state": ["The learned potential PET-OMat, first guess at the structure, which DFT may not use (6 atoms): 8 s on 4 vCPUs (Intel Xeon).", "r²SCAN single point, 16 runs: from 9 s (6 atoms, 7×7×7 k-mesh, light settings) to 33 s (12 atoms, 160 k-points, spin-polarised, light settings) on 4 vCPUs, summing to 5.0 min.", "r²SCAN single point (6 atoms, 7×7×7 k-mesh, spin-polarised, light settings): 14 s on 16 vCPUs (AMD EPYC).", "r²SCAN relaxation (6 atoms, 360 k-points, 8 steps): 23 s on 4 vCPUs (AMD EPYC).", "r²SCAN single point with band energies (6 atoms, 8×8×8 k-mesh, bands at 367 k-points): 7 s on 16 vCPUs (AMD EPYC).", "r²SCAN single point with density of states (6 atoms, 6×6×6 k-mesh, 12×12×12 k-mesh for the density of states): 15 s on 4 vCPUs (AMD EPYC).", "r²SCAN+SOC single point with density of states (6 atoms, 6×6×6 k-mesh, 12×12×12 k-mesh for the density of states): 26 s on 16 vCPUs (AMD EPYC).", "Together these used 36 vCPU-minutes."]}}